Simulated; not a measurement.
{"property": "how strain changes a point defect's energies", "host": "fluorite-type NiSi2", "formula": "NiSi2", "defect": "Re on a site of Ni", "symbol": "Re_Ni", "method": "Plane-wave PAW DFT, in a supercell of 96 sites with 6×6×6 k-points, Methfessel–Paxton smearing of 0.2 eV and the defect's own symmetry, at 0 K and without vibrations, dispersion or spin–orbit coupling. It started on that site and was rattled and relaxed, and no other site was searched. PBEsol relaxed the atoms to 0.005 eV/Å without strain, and to 0.01 at each strain of the series. r²SCAN and RPBE each moved the atoms again, without strain. Each method has its own lattice and elastic constants, and its cutoff's middle is 390 eV in PBEsol, 570 eV in r²SCAN and 390 eV in RPBE. Each relaxed cell was searched for lower electronic states of that symmetry. A strained one starts from the unstrained structure and magnetic order, so another form may come lower under strain. Dipoles come from the stress less the perfect supercell's, averaged over the defect's own symmetry.", "known_error": "On about 4×4×4 k-points the main method (PBEsol, or RPBE in Fe, Co and Ni) missed 63 measured volumes of solutes and vacancies in elemental metals by just over 25% of their mean size on average, with every clear sign right, which narrowly fails a mark that was set beforehand. It was worst in iron and for both vacancies that were checked, whose contractions came out about twice the measured ones. No compound was checked. The series' departures from straight lines depend on the k-mesh, and are unsure.", "definitions": "Strain and stress are positive in tension. The conventional cell's a lies along x and its b in the plane of x and y, and tensors are listed as xx, yy, zz, yz, xz and xy. The elastic dipole is minus the formation energy's slope in the strain, with the atoms' chemical potentials fixed. The relaxation volume is that energy's slope in the pressure, where 1 Å³ is 6.24 meV/GPa. It's the crystal's change of volume at a fixed number of sites. An atom's listed neighbours are only its nearest, and may leave out bonds that are over about a tenth longer. Under biaxial strain the crystal is a film on the named plane with a free face, and under uniaxial stress a bar along the named direction with free sides, both by linear elasticity.", "notes": [], "host_crystal": {"space_group": "Fm-3m", "a_b_c_Å": {"PBEsol": [5.39, 5.39, 5.39], "r²SCAN": [5.386, 5.386, 5.386], "RPBE": [5.479, 5.479, 5.479]}, "volume_per_atom_Å3": {"PBEsol": 13.05, "r²SCAN": 13.02, "RPBE": 13.7}, "bulk_modulus_GPa": {"PBEsol": 160, "r²SCAN": 162, "RPBE": 138}, "elastic_constants_in_PBEsol_GPa": {"C11": 198, "C12": 141, "C44": 81}}, "structure_in_PBEsol": {"point_group_within_0.04_Å": "m-3m", "in_words": "One Re has 8 Si at 2.42 Å, and lies on a site of Ni, which in the perfect crystal has 8 neighbours at a mean 2.33 Å.", "nearest_atoms_Å": ["Re 0.00 0.00 0.00", "Si 1.40 1.40 1.40", "Si -1.40 1.40 -1.40", "Si -1.40 -1.40 1.40", "Si -1.40 -1.40 -1.40", "Si 1.40 1.40 -1.40", "Si 1.40 -1.40 1.40", "Si 1.40 -1.40 -1.40", "Si -1.40 1.40 1.40"]}, "Bader_charges_and_volumes_in_PBEsol": "Re -1.17 e and 19.6 Å³; the perfect host's Ni -0.98 e and 13.4 Å³; the perfect host's Si +0.49 e and 12.9 Å³", "elastic_dipole_eV": {"PBEsol": [4.8, 4.8, 4.8, 0.0, 0.0, 0.0], "r²SCAN": [5.5, 5.5, 5.5, 0.0, 0.0, 0.0], "RPBE": [3.8, 3.8, 3.8, 0.0, 0.0, 0.0]}, "relaxation_volume_Å3": {"PBEsol": 4.8, "r²SCAN": 5.4, "RPBE": 4.4}, "slopes_of_the_formation_energy": {"meV_per_%_of_biaxial_strain": {"(0 0 1)": {"PBEsol": -28, "r²SCAN": -34, "RPBE": -22}}, "meV_per_%_of_strain_under_uniaxial_stress": {"[1 0 0]": {"PBEsol": -8, "r²SCAN": -10, "RPBE": -6}}}, "agreement_of_the_methods": "Each of the defect's volumes and slopes has 3 methods. Of the 3 that aren't close to zero, they agree on every sign, and their range is a median 35% of the largest size.", "series_in_PBEsol": {"hydrostatic_pressure": {"volume_change_%": [-1.5, 0.0, 1.5], "pressure_GPa": [2.49, 0.0, -2.32], "defect": {"change_in_formation_energy_meV": [76, 0, -69], "mean_distance_from_Re_to_its_8_nearest_Si_Å": [2.41, 2.42, 2.43]}}, "biaxial_strain_on_(0 0 1)": {"strain_%": [-2.0, -1.0, 0.0, 1.0, 2.0], "stress_GPa": [-3.0, -1.44, 0.0, 1.37, 2.76], "volume_change_per_unit_strain": 0.57, "defect": {"change_in_formation_energy_meV": [124, 47, 0, -12, -5], "mean_distance_from_Re_to_its_8_nearest_Si_Å": [2.41, 2.416, 2.42, 2.424, 2.427]}}, "uniaxial_stress_along_[1 0 0]": {"strain_%": [-1.0, 0.0, 1.0], "stress_GPa": [-0.8, 0.0, 0.81], "volume_change_per_unit_strain": 0.17, "defect": {"change_in_formation_energy_meV": [14, 0, -2], "mean_distance_from_Re_to_its_8_nearest_Si_Å": [2.419, 2.42, 2.421]}}}, "run_times": ["PBEsol relaxation, in the DFT code (96 atoms): 19 s on 16 vCPUs (AMD EPYC).", "PBEsol relaxation and search for lower states of the perfect supercell, in the DFT code (96 atoms): 55 s on 16 vCPUs (AMD EPYC).", "PBEsol relaxation and search for lower states, in the DFT code (96 atoms): 122 s on 16 vCPUs (Intel Xeon).", "PBEsol relaxations and searches for lower states under strain of the perfect supercell, in the DFT code, 3 runs (96 atoms): 97 to 246 s each on 16 vCPUs (AMD EPYC).", "PBEsol relaxations and searches for lower states under strain, in the DFT code, 3 runs (96 atoms): 259 to 4,491 s each on 16 vCPUs (AMD EPYC, Intel Xeon).", "r²SCAN relaxation and search for lower states of the perfect supercell, in the DFT code (96 atoms): 91 s on 16 vCPUs (AMD EPYC).", "r²SCAN relaxation and search for lower states, in the DFT code (96 atoms): 331 s on 16 vCPUs (Intel Xeon).", "RPBE relaxation and search for lower states of the perfect supercell, in the DFT code (96 atoms): 55 s on 16 vCPUs (AMD EPYC).", "RPBE relaxation and search for lower states, in the DFT code (96 atoms): 121 s on 16 vCPUs (Intel Xeon)."]}